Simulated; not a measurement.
{"formula": "PdAu3I8", "space_group": "C2/m", "property": "Mössbauer parameters", "of": {"nucleus": "197Au"}, "method": {"name": "r²SCAN+rVV10", "program": "dft", "known_error": "Those of linear gold(I) were 11 to 38% too small, and those of square-planar gold(III) up to 1.9 mm/s off, most of all where the measured one is near zero."}, "notes": ["Spin–orbit coupling is left out, which can move the gradients at and beside Au and I. In our tests it moved some heavy elements' by next to nothing, and Bi's in Bi₂Se₃ by over half."], "caution": "The crystal's structure or ground state is in some doubt; see the notes after the results.", "structure": {"cell": {"a": 15.789, "b": 7.869, "c": 7.51, "beta": 117.62}, "sites": [["Pd", "2a", 0, 0, 0], ["Au", "2b", 0, 0.5, 0], ["Au", "4f", 0.25, 0.25, 0.5], ["I", "4i", 0.2435, 0, 0.7461], ["I", "4i", 0.2646, 0, 0.2632], ["I", "8j", -0.0093, 0.2375, 0.2337]], "relaxed_in": "r²SCAN+rVV10", "starting_structure": "a calculated one from the Alexandria database"}, "values": {"sites": {"Au1": {"isomer_shift_mm_per_s": null, "quadrupole_splitting_mm_per_s": 1.38, "Vzz_1e21_V_per_m2": 12.6, "asymmetry": 0.4, "Vzz_axis": "at 90° to its shortest bond (to I)"}, "Au2": {"isomer_shift_mm_per_s": null, "quadrupole_splitting_mm_per_s": 1.4, "Vzz_1e21_V_per_m2": 13.1, "asymmetry": 0.19, "Vzz_axis": "at 89° to its shortest bond (to I)"}}}, "ground_state": {"method": "r²SCAN+rVV10", "program": "dft", "energy_above_hull_meV_per_atom": 30, "magnetic_order": "none"}, "notes_on_the_results": {"notes": ["The parameters are for atoms at rest. Velocities are for the γ ray of 77.3 keV. The splitting has the sign of eQVzz, for the ground level's tabulated quadrupole moment Q of +547 mb (Stone, IAEA, INDC(NDS)-0833, 2021). A site's number counts its element's sites in the structure's order.", "At Au1 the isomer shift comes out as −1.21 mm/s.", "At Au2 the isomer shift comes out as −1.10 mm/s.", "By Löwdin's projections in the DFT code, Au1's d orbitals hold 9.69 electrons, and dxy + dx²−y² − (dxz + dyz)/2 − dz² is −0.23, with z along the axis of Vzz; Au2's d orbitals hold 9.67 electrons, and dxy + dx²−y² − (dxz + dyz)/2 − dz² is −0.24, with z along the axis of Vzz. These counts move charge from anions to cations, so they compare only between sites with like neighbours, and to about 0.03 electron. A positive imbalance makes Vzz more positive, but uneven p orbitals, which aren't counted, often outweigh it.", "The isomer shift is against a source in Pt, from the density at the nucleus by a straight line that is fitted to the measured shifts of 12 sites. It misses those by nearly a fifth of their range, so the shift isn't given as a value.", "The remaining notes are on the crystal's structure and ground state.", "In our runs, under 1% of the halogen-rich crystals that began from a measured structure were metals without moments. So the real crystal may distort, split its valences or take moments, and have a gap, though HSE06 seldom opened one in such a metal's own structure."]}, "run_times": {"this_property": ["r²SCAN+rVV10 single point with electric field gradients (12 atoms, 480 k-points): 32 s on 16 vCPUs (Intel Xeon).", "r²SCAN+rVV10 single point with electric field gradients on a coarser k-mesh as a check (12 atoms, 245 k-points): 98 s on 4 vCPUs (Intel Xeon).", "r²SCAN+rVV10 single point (12 atoms, 245 k-points): 48 s on 16 vCPUs (Intel Xeon).", "Together these used 28 vCPU-minutes."]}}